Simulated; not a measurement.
{"formula": "TlMgTiBr6", "space_group": "Cc", "property": "relaxed structure and formation energy", "method": {"name": "r²SCAN+U+rVV10 (U = 1.4 eV on Ti)", "program": "our DFT code", "known_error": "On oxides and halides with a U in our tests, it missed measured formation enthalpies by 0.03 eV per atom and volumes by 2% on average. Its competing phases and elements may have used any of our builds. Put on one zero, their energies agreed within 0.13 meV per atom in nine of ten, but about one magnetic run in fifty ended in another state."}, "notes": ["A learned potential took the relaxation's first steps, and DFT finished it. No distortion of lower symmetry was looked for, except any that an order of spins or orbitals brings, so the crystal may be unstable against one.", "The values with spin–orbit coupling rest on a further run, with no atom moved and the spins started along c. All the others leave it out. In our tests on six compounds, our DFT code and VASP differed by 0.01 eV per atom on average in the coupling's effect on the formation energy.", "The hull is built from a list of measured and predicted phases of these elements, in the same method. Most of those were relaxed by a learned potential and then loosely by DFT, which in a few left the potential's cell as it was.", "The energies of the metals with a U, and of O₂, F₂ and Cl₂, each have a shift that is fitted to measured formation enthalpies.", "A label such as Br1 counts that element's sites, in the structure's order.", "The crystal's structure is within 0.1 Å of space group P-31c.", "Our list of phases has no other structure of this formula, so none was compared.", "In our tests on five chlorides and bromides, the gap in r²SCAN with a U was up to 1.5 eV too narrow.", "r²SCAN+U+rVV10 can choose the wrong magnetic order, or give one to a crystal that really has none.", "A U can give moments to a compound with one d electron that really has none, as it does the metal SrVO₃, and VO₂, whose ions really pair.", "With a U, an order of the d orbitals can distort a crystal far more than it really does."], "caution": "Some of these results are doubtful; see the notes after them.", "values": {"formation_energy_eV_per_atom": -1.392, "energy_above_hull_meV_per_atom": 35, "band_gap_eV": 1.64, "gap_is_direct": true, "least_direct_gap_eV": 1.64, "density_g_per_cm3": 4.42, "volume_Å3_per_atom": 31.59, "magnetic_order": "ferromagnetic", "kind_of_order_is_decided_in_this_method": false, "net_moment_μB_per_formula_unit": 1.0, "formation_energy_with_spin_orbit_eV_per_atom": -1.37, "band_gap_with_spin_orbit_eV": 1.63, "dimensions_of_bonding": 3, "is_polar": false, "nearest_neighbours_Å": {"Ti–Br": 2.59, "Mg–Br": 2.65, "Tl–Br": 3.23}, "neighbours": {"Tl": "6 Br at 3.23 to 3.26 Å [TlBr₆ octahedron, angles 85 to 94°]", "Mg": "6 Br (2 at 2.65, 1 at 2.66 and 3 at 2.67 Å) [MgBr₆ octahedron, angles 81 to 100°]", "Ti": "6 Br at 2.59 to 2.62 Å [TiBr₆ octahedron, angles 83 to 98°]", "Br1, Br2, Br3, Br4, Br5 and Br6": "1 Ti at 2.59 to 2.62 Å, 1 Mg at 2.65 to 2.67 Å and 1 Tl at 3.23 to 3.26 Å"}, "shortest_distances_of_other_pairs_Å": {"Mg–Ti": 3.93}, "lowest_mixture_of_other_formulas": [{"formula": "TlMgBr3", "space_group": "Pnma", "share_of_atoms": 0.556, "formation_energy_eV_per_atom": -1.424, "structure_is_by_analogy": true}, {"formula": "TiBr3", "space_group": "P-1", "share_of_atoms": 0.444, "formation_energy_eV_per_atom": -1.432, "structure_is_from": "the Materials Project"}], "energy_above_that_mixture_meV_per_atom": 35}, "structure": {"cell": {"a": 6.832, "b": 11.844, "c": 14.054, "beta": 90.09}, "sites": [["Tl", "4a", 0, 0.0005, 0], ["Mg", "4a", 0.0058, 0.335, 0.75], ["Ti", "4a", 0.0016, 0.3329, 0.25], ["Br", "4a", 0.126, 0.4968, 0.1408], ["Br", "4a", 0.1837, 0.1876, 0.1438], ["Br", "4a", 0.1944, 0.1849, 0.6428], ["Br", "4a", 0.3118, 0.3142, 0.3566], ["Br", "4a", 0.3187, 0.3111, 0.8593], ["Br", "4a", 0.3748, 0.0049, 0.8567]], "relaxed_in": "r²SCAN+U+rVV10 (U = 1.4 eV on Ti)", "before_relaxation": {"source": "a calculated one from the Alexandria database", "space_group": "P-31c", "cell": {"a": 6.903, "c": 14.642}, "sites": [["Tl", "2b", 0, 0, 0], ["Mg", "2c", "1/3", "2/3", 0.25], ["Ti", "2d", "2/3", "1/3", 0.25], ["Br", "12i", 0.0096, 0.3791, 0.6468]]}}, "notes_on_the_results": {"notes": ["Another state ties with parallel spins, which are shown by convention.", "The lowest orders that were compared lie within 1 meV per magnetic atom of each other, so in this method the crystal would order only below about 10 K, if at all, unless other pairs of spins couple more strongly.", "The crystal's relaxation began in space group P-31c with 18 atoms in the primitive cell, and didn't keep that symmetry.", "Through its 6 Br, Tl shares corners with 6 Mg and 6 Ti. Through its 6 Br, Mg shares edges with 3 Ti, and corners with 6 Tl. Through its 6 Br, Ti shares edges with 3 Mg, and corners with 6 Tl.", "The formation energy is relative to hcp Tl, hcp Mg, Ti's fitted energy and solid Br₂.", "The magnetic order is undecided, since the lowest states are too close to rank with confidence.", "The gap depends on the order: in r²SCAN+U+rVV10 and on the same k-points, another state, with opposed spins and no net moment, has a gap that is 0.15 eV wider.", "Occupations of the d shells' natural orbitals, out of 1 for each spin, with U = 1.4 eV on Ti: Ti, majority 0.99, 0.29, 0.25, 0.11, 0.10 and minority 0.24, 0.23, 0.09 × 2, 0.06.", "The electrons with a U may settle in several states, and this is the lowest that a search found in this cell. The orbitals with a U have less symmetry than the starting structure, and the atoms were free to follow.", "The band gap is direct, at the zone-boundary point k = (0, 1, 0). Both edges of the gap belong to the majority spin. Here k is in the reciprocal axes of the conventional cell."]}, "run_times": {"relaxation_and_ground_state": ["The learned potential PET-MAD, first guess at the structure, which DFT may not use (18 atoms): 16 s on 4 vCPUs (AMD EPYC).", "Our DFT code, r²SCAN+U+rVV10 single point, 16 runs (spin-polarised): from 9 s (18 atoms, 32 k-points) to 2.1 min (72 atoms, 3 k-points, light settings) on 16 vCPUs (Intel Xeon), summing to 8.8 min.", "Our DFT code, r²SCAN+U+rVV10 single point, 5 runs (18 atoms, 12 k-points, light settings): from 20 s to 49 s (spin-polarised) on 4 vCPUs (Intel Xeon), summing to 3.1 min.", "Our DFT code, r²SCAN+U+rVV10 search for the lowest filling of the orbitals, 3 runs (18 atoms, 9 k-points, spin-polarised, light settings): 89 s to 11 min each on 4 vCPUs (Intel Xeon), summing to 20 min.", "Our DFT code, r²SCAN+U+rVV10 relaxation, 6 runs (spin-polarised): from 45 s (18 atoms, 32 k-points, 6 steps) to 3.3 min (36 atoms, 40 k-points, 2 steps) on 16 vCPUs (Intel Xeon), summing to 8.4 min.", "Our DFT code, r²SCAN+U+rVV10 single point with band energies, 3 runs (18 atoms, spin-polarised): from 25 s (12 k-points, bands at 12 k-points) to 93 s (80 k-points, bands at 55 k-points) on 16 vCPUs (Intel Xeon), summing to 2.5 min.", "Our DFT code, r²SCAN+U+rVV10+SOC single point with band energies (18 atoms, 12 k-points, bands at 12 k-points): 53 s on 16 vCPUs (Intel Xeon).", "Together these used 7.1 vCPU-hours."]}}